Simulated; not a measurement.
{"formula": "PdSiS", "space_group": "Pca2_1", "property": "spin–orbit splittings at the band edges", "method": {"name": "r²SCAN with spin–orbit coupling", "program": "dft", "known_error": "In our tests on 11 semiconductors with no atom heavier than tellurium, r²SCAN's split-off energies were typically 5% under the measured ones (in Carrier and Wei, arXiv:cond-mat/0403409), while its gaps are usually too narrow, and its spin splittings have had only one test against measurement (Sakano et al., arXiv:1205.3005)."}, "notes": ["The bands, and so the gap, were made self-consistent with spin–orbit coupling, with no atom moved.", "Coordinates of k are in the reciprocal axes of the conventional cell."], "values": {"r²SCAN_gap_without_the_coupling_eV": 0.61, "r²SCAN_gap_with_the_coupling_eV": 0.6, "valence_top_at": "near k = (0.47, 0.44, 0)", "conduction_bottom_at": "near k = (0.38, 0.5, 0.34)", "valence_spin_splitting_meV": 5, "conduction_spin_splitting_meV": 26}, "structure": {"cell": {"a": 5.803, "b": 5.93, "c": 5.735}, "sites": [["Pd", "4a", 0.0128, 0.2396, 0], ["Si", "4a", 0.1024, 0.1325, 0.3948], ["S", "4a", 0.1123, 0.6414, 0.1029]], "relaxed_in": "r²SCAN", "starting_structure": "a calculated one from the Alexandria database"}, "ground_state": {"method": "r²SCAN", "program": "dft", "energy_above_hull_meV_per_atom": 154, "magnetic_order": "none"}, "notes_on_the_results": {"notes": ["Without the coupling, neither edge is a threefold level that lies clear of the other bands, so no split-off energy is given.", "Spins at the valence edge: the band's two branches lie 5.5 meV apart. The edge lies 0.069 Å⁻¹ from the zone-boundary point k = (0.5, 0.5, 0), where time reversal makes them meet, and 6.0 meV higher than the band there. That is more than the splitting, so the edge has been moved by something else, and no linear coefficient describes it.", "Spins at the conduction edge: the band's two branches lie 26 meV apart, with their spins along [0 1 0]. The edge is a valley away from the k-points at which time reversal makes them meet, so it has no linear coefficient. Of such points the band comes nearest to the edge at Γ, 350 meV higher, near which its branches part by 2αk, with α of 0.20 eV Å along [0 1 0] and next to nothing across it.", "The remaining notes are on the crystal's structure and ground state.", "At its size, the gap in r²SCAN is typically 20 to 40% too narrow, by our tests, and can be under half the real one."]}, "run_times": {"this_property": ["r²SCAN+SOC single point with band energies (12 atoms, 96 k-points, with a search for the band edges over many further k-points): 36 s on 16 vCPUs (AMD EPYC)."]}}